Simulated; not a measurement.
{"formula": "Ti4Au3Al2", "space_group": "C2/m", "property": "altermagnetism and spin splitting", "method": {"name": "r²SCAN", "program": "dft", "known_error": "Its classing of a given order agreed with a second analysis for all 137 antiferromagnets in our tests, so it is as sure as the calculated order and structure."}, "notes": ["In the calculated order, spins are opposed in all of the Ti2–Ti2 pairs at 2.77 Å and in none of the Ti1–Ti2 pairs at 2.80 Å. An element's sites are numbered as they come in the structure. The real crystal's pattern can be another.", "The values leave out spin–orbit coupling.", "The remaining notes are on the crystal's structure and ground state.", "r²SCAN can give a metal moments that are too large, or that the real one lacks, and can choose the wrong order."], "values": {"is_altermagnet": false, "largest_spin_moment_within_a_sphere_μB": 0.68}, "structure": {"cell": {"a": 9.96, "b": 4.404, "c": 6.99, "beta": 103.53}, "sites": [["Ti", "4i", 0.1117, 0, 0.6682], ["Ti", "4i", 0.3339, 0, 0.9983], ["Au", "2a", 0, 0, 0], ["Au", "4i", 0.4132, 0, 0.6266], ["Al", "4i", 0.2054, 0, 0.3022]], "relaxed_in": "r²SCAN", "starting_structure": "a calculated one from the Alexandria database"}, "ground_state": {"method": "r²SCAN", "program": "dft", "energy_above_hull_meV_per_atom": 87, "magnetic_order": "antiferromagnetic"}, "notes_on_the_results": {"notes": ["It isn't an altermagnet, since a translation takes one spin's atoms to the other's, which makes the two spins' bands the same at every k-point. None of the orders that were searched is one."]}}